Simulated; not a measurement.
{"material": "amorphous Sc₂O₃ on monolayer MoS₂", "family": "amorphous insulators on monolayer channels", "design": {"channel": "MoS2", "host": "Sc", "guest": null, "share": 0.2, "nitrogen": 0}, "what": "one periodic stack of amorphous Sc₂O₃ and monolayer MoS₂, with two interfaces", "formula": "Mo12Sc46H8O73S24", "method": "A stack is periodic, with one perfect trigonal prismatic sheet of 12 formula units between the two faces of a film of the insulator. The film was melted and quenched alone by the learned potential PET-MAD, with every mass set to 25 u, and four hydrogens on each face, which extra anions balance (two H₂O in an oxide). Restraints kept it within 21 Å, the anions apart, and each hydrogen on an anion near its face. That potential, with D3's dispersion, laid the sheet on the film and set the stack's height. Then r²SCAN+rVV10 relaxed its atoms for up to about eight steps at Γ, and r²SCAN at one other k-point lined up the sheet and the film's middle by the potentials at their atoms. The insulator's edges are medians over 6 cells of the glass alone, which PET-MAD quenched and r²SCAN relaxed. They are from PBE0 with 1/ε∞ of exact exchange, in one snapshot of PET-MAD's zero-point and 300 K vibrations. The sheet is cut from the 2H crystal, as r²SCAN+rVV10 relaxes that. Its edges are the free sheet's in HSE06, each moved as spin–orbit coupling moves r²SCAN's. The code is our DFT code, but for the crystal, the spin–orbit shifts and the glass's ε∞, which are VASP's.", "check_against_measurements": {"summary": "This method failed its check, against 20 barriers for holes by photoemission on MoS₂ and WS₂ of one or more layers. A change of insulator was 1.31 eV off (root mean square), where 0.5 was allowed and predicting no change gives 1.28. The values were 1.0 eV off, and the worst, one each of TiO₂ and ZnO, 2.5 eV. Three changes of channel on silica were 0.95 eV off, against 0.57. Six conduction edges by internal photoemission were from 0.4 eV too low to 1.4 eV too high. These figures are from before hydrogen was tethered to the anions in the melt. The channel's gap, which the barrier for electrons subtracts, is unchecked, as are the density, the permittivity and the bonds.", "properties": {}}, "caveats": ["The barriers rest on the dipoles of the film's faces, which the potential and the assumed amount of hydrogen set, and the standard errors leave that out. The potential feels no long-range field, and nothing keeps a film unpolarised. So a stack's barriers are for the film's middle, between faces whose own can differ by 2 eV. An insulator that is grown on a sheet may meet it quite differently, and its screening of the sheet's gap isn't included.", "A stack has a gap if r²SCAN gives it over 0.3 eV at its one k-point. The others are averaged in, and the mean is unsound if they are the majority.", "By our own rule, a cell is partly crystallised if its cations' strongest Bragg peak is over half a perfect crystal's. Glassy ones have 0.15 to 0.4 of it, and some lie between.", "The hybrid's gaps of these glasses can miss those of real films by about 2 eV either way. Silica's is 9.9 eV against a measured 8.9 (Afanas'ev and Stesmans, 2000).", "The quick quench leaves defects in some films, such as molecules of water, or silicon with under four anions."], "this_stack": {"electron_barrier_ev": 3.349, "hole_barrier_ev": 0.339, "r2scan_gap_at_one_k_point_ev": 1.488}, "mean_of_all_stacks": {"electron_barrier_ev": 2.742, "hole_barrier_ev": 0.947, "percent_with_a_gap": 100.0}, "partly_crystallised": false, "strongest_bragg_peak_of_the_cations": 0.269, "closest_pair_across_without_hydrogen": {"atoms": "S–O", "angstrom": 2.83}, "hydrogens_on_no_anion": 0, "oxygens_with_two_or_more_hydrogens": 0, "quench_ps": 14.1, "structure_from_learned_potential": {"lattice_angstrom": [[11.0, 0.0, 0.0], [-5.5, 9.526, 0.0], [0.0, 0.0, 23.053]], "sites_fractional": [["Mo", 0.1424, 0.6686, 0.0591], ["S", 0.8107, 0.336, 0.9914], ["S", 0.8109, 0.3365, 0.1265], ["Mo", 0.3116, 0.0037, 0.0601], ["S", 0.9765, 0.6681, 0.9911], ["S", 0.9761, 0.6689, 0.1263], ["Mo", 0.1425, 0.1699, 0.0594], ["S", 0.8097, 0.8357, 0.9908], ["S", 0.8105, 0.8361, 0.1263], ["Mo", 0.3104, 0.5046, 0.0587], ["S", 0.9771, 0.1696, 0.9914], ["S", 0.9764, 0.1697, 0.1268], ["Mo", 0.477, 0.8362, 0.0598], ["S", 0.1431, 0.5027, 0.9912], ["S", 0.1433, 0.5027, 0.1264], ["Mo", 0.4787, 0.3377, 0.06], ["S", 0.1441, 0.0023, 0.9928], ["S", 0.1394, 0.9991, 0.1248], ["Mo", 0.6457, 0.6699, 0.0593], ["S", 0.3112, 0.3366, 0.9922], ["S", 0.3102, 0.34, 0.1261], ["Mo", 0.8111, 0.0027, 0.0588], ["S", 0.4806, 0.6715, 0.9921], ["S", 0.4781, 0.6698, 0.1266], ["Mo", 0.6452, 0.1707, 0.059], ["S", 0.3103, 0.8378, 0.9931], ["S", 0.3096, 0.8348, 0.1266], ["Mo", 0.8108, 0.5023, 0.059], ["S", 0.4782, 0.1713, 0.9927], ["S", 0.4806, 0.1711, 0.1267], ["Mo", 0.9743, 0.8332, 0.0583], ["S", 0.6443, 0.5029, 0.9918], ["S", 0.6457, 0.5043, 0.127], ["Mo", 0.9763, 0.3356, 0.059], ["S", 0.6424, 0.0019, 0.9922], ["S", 0.6447, 0.0039, 0.1265], ["Sc", 0.3154, 0.7115, 0.2894], ["Sc", 0.614, 0.2989, 0.5982], ["O", 0.446, 0.2807, 0.439], ["O", 0.6148, 0.4302, 0.5311], ["O", 0.7818, 0.9773, 0.7566], ["O", 0.7939, 0.0284, 0.8716], ["Sc", 0.7484, 0.1569, 0.8223], ["Sc", 0.4499, 0.0488, 0.7132], ["O", 0.8534, 0.4411, 0.4979], ["O", 0.9505, 0.8777, 0.805], ["Sc", 0.8119, 0.7731, 0.3848], ["O", 0.4152, 0.3776, 0.8324], ["O", 0.8082, 0.9861, 0.6274], ["Sc", 0.7697, 0.7784, 0.7665], ["O", 0.1327, 0.238, 0.3029], ["O", 0.3201, 0.9251, 0.2609], ["Sc", 0.6491, 0.3151, 0.4661], ["O", 0.0021, 0.2583, 0.6543], ["O", 0.1111, 0.5513, 0.6037], ["Sc", 0.3033, 0.3474, 0.2589], ["O", 0.1387, 0.1429, 0.8706], ["Sc", 0.3283, 0.2424, 0.6654], ["O", 0.2781, 0.5188, 0.2667], ["O", 0.1101, 0.8312, 0.4126], ["Sc", 0.432, 0.1489, 0.2873], ["O", 0.7052, 0.6873, 0.5967], ["Sc", 0.7944, 0.1089, 0.6911], ["Sc", 0.5572, 0.855, 0.7503], ["O", 0.2656, 0.9717, 0.5121], ["O", 0.5371, 0.4058, 0.6448], ["O", 0.749, 0.2126, 0.4176], ["O", 0.6121, 0.1684, 0.3178], ["O", 0.8366, 0.7534, 0.4702], ["O", 0.8832, 0.7756, 0.6954], ["Sc", 0.7758, 0.935, 0.486], ["Sc", 0.3029, 0.8473, 0.8224], ["O", 0.4732, 0.3548, 0.295], ["Sc", 0.926, 0.887, 0.6154], ["Sc", 0.4208, 0.8956, 0.5055], ["O", 0.5868, 0.7266, 0.8181], ["Sc", 0.1436, 0.6651, 0.407], ["Sc", 0.4791, 0.4893, 0.5722], ["Sc", 0.6034, 0.0141, 0.3799], ["O", 0.5808, 0.9571, 0.6718], ["O", 0.1505, 0.1013, 0.4443], ["O", 0.7551, 0.2408, 0.6328], ["O", 0.0035, 0.4652, 0.3962], ["Sc", 0.5217, 0.4345, 0.3737], ["O", 0.8463, 0.1386, 0.5148], ["O", 0.6056, 0.6475, 0.3759], ["Sc", 0.2489, 0.3213, 0.4589], ["O", 0.5808, 0.8585, 0.4387], ["O", 0.585, 0.7089, 0.7068], ["O", 0.1356, 0.1578, 0.7574], ["O", 0.9504, 0.2599, 0.7852], ["O", 0.104, 0.5062, 0.7189], ["O", 0.9646, 0.9964, 0.5359], ["O", 0.8104, 0.4997, 0.6129], ["O", 0.2818, 0.6953, 0.478], ["O", 0.3249, 0.41, 0.7134], ["O", 0.1503, 0.8017, 0.6712], ["Sc", 0.2889, 0.156, 0.8081], ["Sc", 0.4797, 0.5302, 0.7661], ["O", 0.9465, 0.3495, 0.2938], ["Sc", 0.6592, 0.3545, 0.7687], ["O", 0.0907, 0.6965, 0.8033], ["O", 0.2645, 0.9767, 0.7646], ["O", 0.5274, 0.8553, 0.3119], ["O", 0.4441, 0.9927, 0.4235], ["O", 0.0611, 0.2664, 0.4099], ["O", 0.9655, 0.8878, 0.3253], ["O", 0.6674, 0.5486, 0.7586], ["Sc", 0.9421, 0.3196, 0.4653], ["O", 0.3322, 0.4306, 0.3875], ["Sc", 0.9741, 0.4875, 0.7852], ["O", 0.2886, 0.3073, 0.5861], ["O", 0.1333, 0.6955, 0.3173], ["Sc", 0.0508, 0.9002, 0.4893], ["Sc", 0.2269, 0.9296, 0.5993], ["Sc", 0.0677, 0.1913, 0.5799], ["O", 0.708, 0.441, 0.389], ["Sc", 0.1362, 0.8748, 0.3231], ["Sc", 0.2486, 0.6951, 0.6627], ["Sc", 0.5962, 0.8581, 0.8797], ["O", 0.3305, 0.0284, 0.8674], ["O", 0.8471, 0.9683, 0.4033], ["Sc", 0.9689, 0.0694, 0.8162], ["Sc", 0.7298, 0.5799, 0.6687], ["O", 0.2779, 0.0738, 0.3447], ["Sc", 0.8265, 0.5942, 0.5349], ["O", 0.599, 0.8902, 0.5455], ["O", 0.0082, 0.7859, 0.5643], ["O", 0.2944, 0.6373, 0.3695], ["Sc", 0.5958, 0.7943, 0.623], ["O", 0.3625, 0.7385, 0.8793], ["Sc", 0.0459, 0.0934, 0.3681], ["Sc", 0.0673, 0.826, 0.7461], ["O", 0.7812, 0.3549, 0.8324], ["Sc", 0.444, 0.6512, 0.4239], ["Sc", 0.1194, 0.3261, 0.7265], ["Sc", 0.9417, 0.4328, 0.6491], ["Sc", 0.3197, 0.0741, 0.4312], ["Sc", 0.1368, 0.4123, 0.3432], ["O", 0.3339, 0.8253, 0.5895], ["O", 0.8426, 0.4704, 0.7225], ["Sc", 0.7939, 0.3404, 0.3491], ["O", 0.1177, 0.359, 0.5184], ["O", 0.1245, 0.0546, 0.6315], ["O", 0.6558, 0.1647, 0.7458], ["O", 0.5839, 0.1564, 0.5326], ["O", 0.4109, 0.1143, 0.6381], ["Sc", 0.2526, 0.5656, 0.5458], ["Sc", 0.7019, 0.0882, 0.5725], ["O", 0.5431, 0.9615, 0.8263], ["O", 0.3597, 0.8047, 0.7409], ["O", 0.4071, 0.6189, 0.6064], ["O", 0.4507, 0.2324, 0.7452], ["O", 0.4005, 0.5227, 0.4962], ["O", 0.3051, 0.1713, 0.2245], ["H", 0.5704, 0.798, 0.3188], ["H", 0.306, 0.9178, 0.2194], ["H", 0.2249, 0.0952, 0.206], ["H", 0.936, 0.3023, 0.2575], ["H", 0.3027, 0.6577, 0.9025], ["H", 0.1324, 0.095, 0.9064], ["H", 0.4033, 0.3959, 0.8722], ["H", 0.368, 0.0535, 0.906]]}, "structure_after_r2scan": {"lattice_angstrom": [[11.0, 0.0, 0.0], [-5.5, 9.526, 0.0], [0.0, 0.0, 23.053]], "sites_fractional": [["Mo", 0.1291, 0.6589, 0.0617], ["S", 0.7975, 0.3263, 0.9939], ["S", 0.7977, 0.3258, 0.1296], ["Mo", 0.298, 0.994, 0.0635], ["S", 0.9628, 0.6589, 0.9938], ["S", 0.9633, 0.6589, 0.1298], ["Mo", 0.1308, 0.1609, 0.0627], ["S", 0.797, 0.8259, 0.9939], ["S", 0.7979, 0.827, 0.1299], ["Mo", 0.2975, 0.4943, 0.0614], ["S", 0.965, 0.1595, 0.994], ["S", 0.9634, 0.16, 0.1301], ["Mo", 0.4639, 0.8262, 0.0622], ["S", 0.1304, 0.4933, 0.9934], ["S", 0.1304, 0.4928, 0.1294], ["Mo", 0.4643, 0.3277, 0.0632], ["S", 0.1318, 0.9934, 0.9956], ["S", 0.1283, 0.9914, 0.1298], ["Mo", 0.6314, 0.6598, 0.0626], ["S", 0.2979, 0.3266, 0.9946], ["S", 0.2975, 0.3303, 0.1298], ["Mo", 0.7982, 0.9933, 0.0617], ["S", 0.467, 0.6612, 0.9943], ["S", 0.4638, 0.6597, 0.13], ["Mo", 0.6313, 0.1599, 0.0617], ["S", 0.2967, 0.8285, 0.9954], ["S", 0.2961, 0.8234, 0.1293], ["Mo", 0.797, 0.4925, 0.062], ["S", 0.4639, 0.1611, 0.9957], ["S", 0.4668, 0.1611, 0.1307], ["Mo", 0.9631, 0.8252, 0.0618], ["S", 0.6302, 0.4928, 0.9946], ["S", 0.6318, 0.4938, 0.1307], ["Mo", 0.9642, 0.3259, 0.0616], ["S", 0.6299, 0.9916, 0.994], ["S", 0.6313, 0.9933, 0.1296], ["Sc", 0.3187, 0.7068, 0.2908], ["Sc", 0.6204, 0.3032, 0.5987], ["O", 0.4436, 0.2795, 0.4395], ["O", 0.6197, 0.4313, 0.53], ["O", 0.7883, 0.9841, 0.7571], ["O", 0.7979, 0.0353, 0.8726], ["Sc", 0.7557, 0.1636, 0.8203], ["Sc", 0.4586, 0.0571, 0.7125], ["O", 0.8565, 0.4417, 0.4983], ["O", 0.9565, 0.8844, 0.8044], ["Sc", 0.8009, 0.7806, 0.3825], ["O", 0.4082, 0.386, 0.8318], ["O", 0.8226, 0.9953, 0.6266], ["Sc", 0.7756, 0.7831, 0.7659], ["O", 0.1071, 0.2258, 0.2989], ["O", 0.3291, 0.9224, 0.2593], ["Sc", 0.6454, 0.3076, 0.4666], ["O", 0.0097, 0.2659, 0.654], ["O", 0.1209, 0.5551, 0.6024], ["Sc", 0.3069, 0.3462, 0.2782], ["O", 0.144, 0.1459, 0.8718], ["Sc", 0.3324, 0.2485, 0.6641], ["O", 0.2759, 0.5146, 0.2659], ["O", 0.1321, 0.8398, 0.4123], ["Sc", 0.4433, 0.1473, 0.2842], ["O", 0.7165, 0.6947, 0.595], ["Sc", 0.807, 0.1166, 0.6905], ["Sc", 0.5652, 0.862, 0.7473], ["O", 0.2696, 0.977, 0.5112], ["O", 0.5423, 0.4121, 0.6434], ["O", 0.7534, 0.2142, 0.4182], ["O", 0.619, 0.1611, 0.3176], ["O", 0.8409, 0.7667, 0.4655], ["O", 0.8883, 0.7818, 0.6948], ["Sc", 0.7806, 0.9411, 0.4868], ["Sc", 0.3097, 0.8557, 0.8197], ["O", 0.4956, 0.3531, 0.2944], ["Sc", 0.9329, 0.8901, 0.6137], ["Sc", 0.4297, 0.8991, 0.5055], ["O", 0.5899, 0.7327, 0.8163], ["Sc", 0.1463, 0.6627, 0.4073], ["Sc", 0.4804, 0.4858, 0.568], ["Sc", 0.6178, 0.0163, 0.3809], ["O", 0.5945, 0.9656, 0.6694], ["O", 0.1465, 0.097, 0.4377], ["O", 0.7637, 0.2485, 0.6334], ["O", 0.9986, 0.4655, 0.3945], ["Sc", 0.5274, 0.4308, 0.3737], ["O", 0.8508, 0.1424, 0.5164], ["O", 0.5976, 0.643, 0.3737], ["Sc", 0.2465, 0.3141, 0.4503], ["O", 0.5771, 0.8551, 0.4415], ["O", 0.5902, 0.7132, 0.705], ["O", 0.1419, 0.1638, 0.7569], ["O", 0.9572, 0.2642, 0.7838], ["O", 0.1129, 0.5143, 0.7184], ["O", 0.9714, 0.0004, 0.5337], ["O", 0.8168, 0.5059, 0.6121], ["O", 0.2871, 0.6963, 0.478], ["O", 0.3316, 0.4163, 0.7115], ["O", 0.1521, 0.8059, 0.6691], ["Sc", 0.2954, 0.164, 0.8069], ["Sc", 0.4856, 0.5356, 0.7643], ["O", 0.94, 0.3564, 0.2891], ["Sc", 0.6697, 0.3621, 0.767], ["O", 0.1008, 0.7059, 0.8015], ["O", 0.2711, 0.9848, 0.7632], ["O", 0.5272, 0.8458, 0.3158], ["O", 0.4651, 0.0106, 0.4275], ["O", 0.0588, 0.2699, 0.4076], ["O", 0.9672, 0.8875, 0.3291], ["O", 0.6736, 0.5545, 0.758], ["Sc", 0.9419, 0.3211, 0.4655], ["O", 0.3218, 0.3975, 0.3699], ["Sc", 0.9838, 0.4961, 0.7844], ["O", 0.291, 0.3139, 0.5864], ["O", 0.1398, 0.6964, 0.3177], ["Sc", 0.0558, 0.9031, 0.4868], ["Sc", 0.235, 0.9392, 0.5977], ["Sc", 0.0677, 0.1928, 0.5786], ["O", 0.7092, 0.4383, 0.3917], ["Sc", 0.1413, 0.8759, 0.3245], ["Sc", 0.2543, 0.7042, 0.6607], ["Sc", 0.6009, 0.8662, 0.8768], ["O", 0.3335, 0.0333, 0.8671], ["O", 0.8264, 0.9754, 0.3979], ["Sc", 0.9756, 0.0759, 0.8151], ["Sc", 0.7348, 0.586, 0.6672], ["O", 0.2923, 0.0732, 0.3417], ["Sc", 0.8305, 0.5958, 0.5336], ["O", 0.6101, 0.8958, 0.5453], ["O", 0.0123, 0.7881, 0.5611], ["O", 0.2873, 0.6194, 0.3701], ["Sc", 0.6033, 0.7952, 0.6209], ["O", 0.3705, 0.7533, 0.882], ["Sc", 0.03, 0.0923, 0.3655], ["Sc", 0.0738, 0.8344, 0.7437], ["O", 0.7904, 0.3619, 0.8315], ["Sc", 0.4457, 0.6562, 0.4236], ["Sc", 0.1275, 0.335, 0.7254], ["Sc", 0.9489, 0.4402, 0.6481], ["Sc", 0.3224, 0.0703, 0.4288], ["Sc", 0.1212, 0.4089, 0.3392], ["O", 0.3467, 0.8385, 0.5909], ["O", 0.8525, 0.4789, 0.7218], ["Sc", 0.7924, 0.3405, 0.3493], ["O", 0.1205, 0.3544, 0.5154], ["O", 0.1318, 0.0584, 0.6305], ["O", 0.6648, 0.1726, 0.7443], ["O", 0.5885, 0.1584, 0.5349], ["O", 0.4185, 0.1229, 0.6381], ["Sc", 0.2539, 0.5574, 0.5432], ["Sc", 0.7057, 0.0911, 0.575], ["O", 0.5491, 0.9692, 0.8236], ["O", 0.3687, 0.8169, 0.7382], ["O", 0.4185, 0.6228, 0.5996], ["O", 0.4595, 0.2417, 0.7461], ["O", 0.3987, 0.5121, 0.4883], ["O", 0.2991, 0.1763, 0.2278], ["H", 0.5675, 0.7863, 0.3234], ["H", 0.304, 0.9084, 0.2187], ["H", 0.2026, 0.1027, 0.2249], ["H", 0.9252, 0.2918, 0.2582], ["H", 0.3097, 0.6644, 0.9], ["H", 0.1346, 0.0794, 0.9011], ["H", 0.383, 0.3984, 0.8705], ["H", 0.3793, 0.0626, 0.9041]]}, "definitions": "The barrier for holes is the channel's valence edge less the insulator's, and that for electrons is the insulator's conduction edge less the channel's. By our own rule, the glass's valence edge passes over one filled level for every 20 anions, which in oxides usually puts it 0.2 to 0.7 eV under the highest, and with nitrogen can put it further. Its conduction edge passes over up to as many empty levels that are spread over fewer than ten atoms.", "run_times": ["r²SCAN and HSE06 on the channel in our DFT code, 2 runs (3 to 12 atoms): 8 to 30 s each on 16 vCPUs (AMD EPYC, Intel Xeon).", "melt, quench and vibrations of the glass with PET-MAD, 6 runs (105 atoms): 959 to 2,937 s each on 4 vCPUs (AMD EPYC, Intel Xeon).", "r²SCAN relaxation of the glass in our DFT code, 6 runs (105 atoms): 75 to 466 s each on 16 vCPUs (AMD EPYC, Intel Xeon).", "levels of the glass in our DFT code, once with HSE06 and twice with dielectric-dependent PBE0, 6 runs (105 atoms): 253 to 497 s each on 16 vCPUs (AMD EPYC).", "melt and quench of the film with PET-MAD, 16 runs (127 atoms): 1,315 to 2,535 s each on 4 vCPUs (AMD EPYC, Intel Xeon).", "relaxation of the sheet on the film with PET-MAD and D3, 16 runs (163 atoms): 254 to 570 s each on 4 vCPUs (AMD EPYC, Intel Xeon).", "r²SCAN+rVV10 relaxation of the stack in our DFT code, 16 runs (163 atoms): 51 to 267 s each on 16 vCPUs (AMD EPYC, Intel Xeon)."]}